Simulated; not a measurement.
{"material": "amorphous Ge₂₉Te₇₁", "family": "infrared chalcogenide glasses", "design": {"base": "Te", "second": "Ge", "second_percent": 29, "third": null, "third_percent": 0, "fourth": null, "fourth_percent": 0}, "nominal_atomic_percent": {"Ge": 29.0, "Te": 71.0}, "method": "One cell of this glass, which learned potentials quenched from the melt and DFT then relaxed. One cell's values scatter about the glass's. The melts were cooled under a load, which was chosen to bring six trial glasses near their measured densities. So fast a quench leaves more disorder than a real glass has, and the composition may really crystallise or unmix. VASP then calculated the cells in r²SCAN+rVV10 at one k-point, without spin. A cell counts as relaxed if no force is over 0.15 eV/Å. A learned potential proposes how the ions follow a strain or a field, and directions in which it slides are pinned. That can leave one cell's modulus a fifth too high. The moduli are Voigt's averages, an upper bound. Neighbours are counted within 0.4 Å of the sum of their covalent radii but not across four-membered rings, and their means are over the atoms. The mean bond length averages each kind of bond's median. The formation energy is from the elements' crystals and molecules, whose runs had their own cutoff and k-meshes, with no correction. The electrons' responses are plain r²SCAN's. The spectrum is of independent electrons on a finer mesh, with the empty bands raised by HSE06's shift. Tauc's line is fitted where α is 100,000 to 400,000 per cm. The index is at 1550 nm, from that spectrum alone. The index leaves out the defects' absorption, below the Tauc gap or under 0.25 eV in r²SCAN. A nearly gapless cell's index can be a fifth from the others'.", "check_against_measurements": {"summary": "Against measurements on chalcogenide films and glasses, this method's mean error, and its root-mean-square error in a change, were: density 3% low and 4% (32 cases, and 1 with no value); Young's modulus 14% low and 20% (32 cases); index 7% high and 11% (18 cases); dielectric constant κ 4% high and 24% (8 cases, and 2 with no value); Tauc gap 22% low and 29% (27 cases). Over amorphous materials of all sorts, they were 1% high and 2% for 50 bond lengths, and 1% high and 13% for 53 coordination numbers. Between like materials the Tauc gap did no better than predicting no change. There were too few cases to judge dielectric constant κ. No formation energy or thermal conductivity was compared.", "properties": {"density": {"bar": "met", "least_change_taken_as_resolved": "10%"}, "Young's modulus": {"bar": "missed, with an error in a change of 20%, against a bar of 13% and 44% for predicting no change", "least_change_taken_as_resolved": "22%"}, "refractive index": {"bar": "missed, with an error in a change of 11%, against a bar of 3.5% and 22% for predicting no change", "least_change_taken_as_resolved": "13%"}, "mean bond length": {"bar": "missed, with an error in a change of 2.7% among films, against a bar of 2% and 22% for predicting no change", "least_change_taken_as_resolved": "4%"}, "mean coordination number": {"bar": "missed, with an error in a change of 13% (15% among films), against a bar of 10% and 69% for predicting no change", "least_change_taken_as_resolved": "17%"}}, "failed": {"Tauc gap, between like materials": "an error in a change of 29%, against a bar of 9% and 24% for predicting no change"}}, "atoms_in_the_cell": {"Ge": 29, "Te": 71}, "density_g_per_cm3": 5.428, "youngs_modulus_gpa": 22.201, "mean_coordination": 2.74, "mean_bond_length_angstrom": 2.705, "formation_energy_ev_per_atom": 0.065, "refractive_index": 4.601, "tauc_gap_ev": 0.341, "bulk_modulus_gpa": 16.347, "shear_modulus_gpa": 8.715, "hse06_gap_between_levels_at_gamma_ev": 0.478, "failures": ["It gave no response to a field. Its gap in r²SCAN is under 0.25 eV, which is too narrow for a finite field."], "structure_from_the_learned_potential": {"cubic_cell_side_angstrom": 14.918, "positions_angstrom": {"Ge": [[1.959, 1.689, 3.782], [6.136, 14.416, 12.012], [6.322, 3.187, 12.046], [13.483, 10.653, 5.512], [0.99, 14.08, 12.051], [1.165, 12.606, 8.897], [13.966, 8.204, 9.669], [7.451, 13.375, 1.687], [0.392, 0.62, 0.316], [7.778, 1.655, 2.506], [1.509, 13.454, 4.92], [4.492, 7.216, 4.014], [9.935, 10.309, 1.036], [12.15, 9.496, 3.532], [6.473, 5.333, 14.74], [14.647, 12.047, 0.207], [10.004, 11.223, 7.04], [12.966, 7.141, 13.212], [12.901, 13.946, 8.176], [5.287, 0.738, 9.091], [10.482, 2.948, 6.584], [13.408, 5.745, 2.745], [1.982, 6.59, 7.355], [0.022, 10.357, 11.659], [0.18, 7.459, 14.53], [8.126, 11.966, 12.573], [8.84, 0.837, 9.8], [6.84, 1.866, 6.446], [2.964, 7.055, 11.552]], "Te": [[11.368, 2.983, 4.122], [8.171, 5.253, 1.859], [5.47, 9.485, 9.782], [9.183, 0.648, 6.84], [3.015, 9.425, 3.766], [13.152, 4.207, 0.636], [9.687, 10.47, 3.599], [6.71, 2.951, 8.895], [6.981, 7.77, 3.52], [4.872, 8.667, 12.41], [4.08, 10.698, 1.548], [7.881, 5.393, 12.586], [11.052, 14.078, 10.289], [7.133, 3.433, 4.351], [4.938, 3.283, 14.417], [0.372, 7.449, 2.235], [14.374, 1.622, 12.955], [7.593, 7.874, 6.518], [11.94, 0.695, 13.977], [7.68, 12.291, 6.247], [3.918, 0.787, 11.35], [8.124, 1.078, 12.676], [4.499, 6.611, 6.608], [2.367, 3.341, 9.932], [4.926, 7.33, 0.41], [6.261, 11.531, 3.067], [4.351, 5.233, 10.261], [1.843, 8.286, 9.389], [13.129, 14.443, 1.358], [13.679, 12.562, 12.578], [5.957, 10.139, 6.564], [3.432, 14.456, 3.424], [1.345, 9.754, 14.089], [5.988, 0.487, 0.945], [2.747, 12.229, 6.891], [10.947, 8.665, 9.788], [0.448, 7.908, 5.688], [12.528, 9.899, 0.88], [11.065, 8.765, 6.772], [12.593, 2.275, 7.997], [9.04, 14.5, 3.42], [9.903, 11.489, 9.666], [8.102, 9.284, 12.659], [0.461, 0.136, 9.361], [9.415, 12.693, 14.88], [0.079, 0.708, 5.305], [11.877, 9.37, 12.542], [7.876, 8.786, 0.423], [13.922, 3.974, 4.657], [7.374, 7.506, 9.43], [13.838, 11.339, 8.73], [2.927, 3.806, 4.924], [2.439, 11.761, 10.991], [5.63, 12.395, 13.52], [13.838, 5.837, 11.113], [6.795, 13.559, 9.613], [1.256, 2.736, 1.487], [4.713, 0.311, 6.578], [11.359, 2.277, 10.462], [0.631, 4.405, 7.972], [13.288, 6.74, 7.337], [1.752, 5.67, 13.426], [11.295, 6.979, 3.588], [9.186, 5.032, 7.425], [0.128, 11.795, 3.493], [11.163, 5.7, 14.364], [3.774, 5.189, 2.54], [11.662, 12.808, 5.758], [9.349, 2.912, 0.875], [2.131, 13.726, 14.738], [11.292, 5.659, 9.59]]}}, "structure_relaxed_by_dft": {"cubic_cell_side_angstrom": 15.06, "positions_angstrom": {"Ge": [[2.081, 1.644, 3.812], [6.081, 14.598, 12.138], [6.346, 3.142, 12.194], [13.394, 10.839, 5.64], [1.05, 14.219, 12.289], [1.242, 12.813, 9.021], [14.003, 8.321, 9.762], [7.411, 13.483, 1.823], [0.397, 0.449, 0.435], [7.821, 1.652, 2.576], [1.574, 13.638, 5.128], [4.257, 7.318, 4.073], [10.175, 10.642, 1.018], [12.607, 9.527, 3.285], [6.523, 5.313, 14.907], [14.851, 12.066, 0.2], [9.943, 11.233, 7.207], [13.023, 7.209, 13.256], [13.028, 14.148, 8.189], [5.311, 0.849, 9.196], [10.689, 2.941, 6.602], [13.481, 5.785, 2.752], [1.961, 6.858, 7.309], [0.237, 10.431, 11.809], [0.129, 7.493, 14.567], [8.119, 12.202, 12.731], [8.87, 0.755, 9.869], [7.009, 2.043, 6.6], [2.999, 7.162, 11.788]], "Te": [[11.587, 2.955, 4.128], [8.334, 5.167, 1.788], [5.848, 9.421, 9.954], [9.335, 0.695, 6.929], [2.909, 9.609, 3.648], [13.171, 4.223, 0.668], [10.123, 10.651, 3.578], [6.821, 3.037, 9.147], [6.691, 7.755, 3.294], [5.084, 8.639, 12.679], [4.31, 10.732, 1.555], [7.85, 5.334, 12.702], [11.221, 14.185, 10.353], [7.399, 3.571, 4.413], [4.902, 3.292, 14.558], [0.251, 7.543, 2.146], [14.448, 1.455, 13.241], [7.577, 8.055, 6.059], [11.996, 0.484, 14.244], [7.701, 12.319, 6.294], [3.905, 0.897, 11.474], [8.137, 1.055, 12.806], [4.508, 6.843, 6.697], [2.319, 3.531, 9.867], [5.228, 7.5, 0.527], [6.371, 11.563, 3.256], [4.307, 5.33, 10.394], [1.734, 8.33, 9.514], [13.251, 14.324, 1.428], [13.912, 12.593, 12.716], [5.969, 10.155, 6.674], [3.477, 14.481, 3.535], [1.446, 9.733, 14.163], [5.974, 0.483, 1.029], [2.885, 12.447, 7.067], [10.816, 8.724, 9.836], [0.381, 8.16, 5.692], [12.683, 10.082, 0.577], [11.012, 8.76, 6.721], [12.776, 2.503, 8.166], [9.016, 14.612, 3.545], [9.786, 11.429, 9.831], [8.097, 9.46, 12.852], [0.385, 0.123, 9.581], [9.4, 12.978, 15.06], [0.303, 0.82, 5.575], [11.768, 9.393, 12.596], [8.283, 8.965, 0.471], [14.1, 4.039, 4.674], [7.844, 7.691, 9.486], [14.052, 11.558, 8.431], [3.337, 3.607, 4.95], [2.51, 11.913, 11.112], [5.608, 12.555, 13.655], [13.88, 5.948, 11.121], [6.703, 13.693, 9.745], [1.264, 2.629, 1.532], [4.866, 0.496, 6.648], [11.542, 1.994, 10.588], [0.708, 4.595, 7.78], [13.275, 6.881, 7.431], [1.724, 5.674, 13.569], [11.406, 7.151, 3.512], [9.336, 5.061, 7.27], [15.043, 12.068, 3.805], [11.258, 5.782, 14.514], [3.666, 5.171, 2.646], [11.577, 12.898, 5.977], [9.501, 2.795, 0.948], [2.185, 13.731, 14.959], [11.325, 5.682, 9.34]]}}, "run_times": ["melt and quench on a learned NEP in LAMMPS, and an anneal on PET-MAD-S 1.6, 6 runs (100 atoms): 954 to 1,323 s each on 4 vCPUs (AMD EPYC).", "r²SCAN+rVV10 relaxation in VASP, 6 runs (100 atoms): 780 to 1,800 s each on 16 vCPUs (AMD EPYC, Intel Xeon).", "r²SCAN response to a field in VASP, with no result, 2 runs: 62 to 106 s each on 16 vCPUs (Intel Xeon).", "r²SCAN+rVV10 elastic constants in VASP, 6 runs (100 atoms): 850 to 1,568 s each on 16 vCPUs (AMD EPYC, Intel Xeon).", "HSE06 levels in VASP, 4 runs (100 atoms): 187 to 1,286 s each on 16 vCPUs (AMD EPYC, Intel Xeon).", "r²SCAN optical spectrum in VASP, 4 runs (100 atoms): 486 to 1,096 s each on 16 vCPUs (AMD EPYC, Intel Xeon).", "r²SCAN response to a field in VASP, 2 runs (100 atoms): 4,077 to 4,292 s each on 16 vCPUs (AMD EPYC).", "r²SCAN+rVV10 force constants in VASP, 2 runs (100 atoms): 515 to 1,008 s each on 16 vCPUs (AMD EPYC, Intel Xeon)."]}